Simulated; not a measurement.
{"formula": "Sc4GaC2Sb", "space_group": "P-6m2", "property": "relaxed structure and formation energy", "method": {"name": "r²SCAN", "program": "dft", "known_error": "On alloys and other crystals with few anions or none in our tests, it missed measured formation enthalpies by 0.05 eV per atom and volumes by 1.5% on average. Its competing phases and elements may have used any of our builds. Put on one zero, their energies agreed within 0.13 meV per atom in nine of ten, but about one magnetic run in fifty ended in another state."}, "notes": ["A learned potential took the relaxation's first steps, and DFT finished it. No distortion of lower symmetry was looked for, except any that an order of spins or orbitals brings, so the crystal may be unstable against one.", "The values with spin–orbit coupling rest on a further run, with no atom moved. All the others leave it out.", "The hull is built from a list of measured and predicted phases of these elements, in the same method. Most of those were relaxed by a learned potential and then loosely by DFT, which in a few left the potential's cell as it was.", "In our tests the cohesive energies of 22 transition metals missed by 0.4 eV per atom on average, and a compound carries its elements' errors in proportion.", "The states at the Fermi level are averaged over about 0.1 eV.", "A label such as Sc1 counts that element's sites, in the structure's order.", "Our list of phases has no other structure of this formula, so none was compared."], "structure": {"cell": {"a": 3.364, "c": 14.364}, "sites": [["Sc", "2g", 0, 0, 0.3307], ["Sc", "2h", "1/3", "2/3", 0.161], ["Ga", "1a", 0, 0, 0], ["C", "2i", "2/3", "1/3", 0.2504], ["Sb", "1d", "1/3", "2/3", 0.5]], "relaxed_in": "r²SCAN", "before_relaxation": {"source": "a calculated one from the Open Quantum Materials Database", "space_group": "P-6m2", "cell": {"a": 3.364, "c": 14.437}, "sites": [["Sc", "2g", 0, 0, 0.3316], ["Sc", "2h", "1/3", "2/3", 0.1624], ["Ga", "1a", 0, 0, 0], ["C", "2i", "2/3", "1/3", 0.251], ["Sb", "1d", "1/3", "2/3", 0.5]]}}, "values": {"formation_energy_eV_per_atom": -0.755, "energy_above_hull_meV_per_atom": 33, "cohesive_energy_eV_per_atom": 5.35, "band_gap_eV": 0.0, "states_at_fermi_level_per_eV_per_atom": 0.21, "unenhanced_sommerfeld_coefficient_mJ_per_K2_per_mol_of_atoms": 0.5, "density_g_per_cm3": 4.66, "volume_Å3_per_atom": 17.59, "magnetic_order": "none", "formation_energy_with_spin_orbit_eV_per_atom": -0.755, "band_gap_with_spin_orbit_eV": 0.0, "states_at_fermi_level_with_spin_orbit_per_eV_per_atom": 0.22, "dimensions_of_bonding": 3, "is_polar": false, "nearest_neighbours_Å": {"Sc–C": 2.26, "Sc–Ga": 3.02, "Sc–Sb": 3.11}, "neighbours": {"Sc1": "3 C at 2.26 Å, 3 Sb at 3.11 Å and 9 Sc (3 at 3.12 and 6 at 3.36 Å)", "Sc2": "3 C at 2.33 Å, 3 Ga at 3.02 Å and 9 Sc (3 at 3.12 and 6 at 3.36 Å)", "Ga": "6 Sc at 3.02 Å", "C": "6 Sc (3 at 2.26 and 3 at 2.33 Å) [CSc₆ octahedron, angles 86 to 96°]", "Sb": "6 Sc at 3.11 Å and 6 Sb at 3.36 Å [anticuboctahedron]"}, "shortest_distances_of_other_pairs_Å": {"Ga–Ga": 3.36}, "lowest_mixture_of_other_formulas": [{"formula": "Sc4CSb2", "space_group": "I4/mmm", "share_of_atoms": 0.438, "formation_energy_eV_per_atom": -0.993, "structure_is_from": "OQMD"}, {"formula": "Sc3C4", "space_group": "P4/mnc", "share_of_atoms": 0.281, "formation_energy_eV_per_atom": -0.554, "structure_is_from": "the Materials Project"}, {"formula": "ScGa2", "space_group": "Imma", "share_of_atoms": 0.147, "formation_energy_eV_per_atom": -0.624, "structure_is_from": "the Materials Project"}, {"formula": "Sc3GaC", "space_group": "Pm-3m", "share_of_atoms": 0.134, "formation_energy_eV_per_atom": -0.786, "structure_is_from": "the Materials Project"}], "energy_above_that_mixture_meV_per_atom": 33}, "notes_on_the_results": {"notes": ["Through its 3 C, each Sc shares edges with 3 Sc, and corners with 9 Sc (Sc–C–Sc 93 to 177°). That count leaves out Ga and Sb.", "The formation energy is relative to hcp Sc (ferromagnetic in r²SCAN, unlike the real metal; the moments lower that metal by about 40 meV per Sc atom), α-Ga, graphite and rhombohedral Sb.", "No lower state came from starting with parallel spins."]}, "run_times": {"relaxation_and_ground_state": ["The learned potential PET-MAD, first guess at the structure, which DFT may not use (8 atoms): 12 s on 4 vCPUs (AMD EPYC).", "r²SCAN single point, 5 runs (8 atoms): from 11 s (363 k-points, light settings) to 23 s (900 k-points) on 4 vCPUs (AMD EPYC), summing to 76 s.", "r²SCAN relaxation (8 atoms, 363 k-points, 6 steps): 21 s on 4 vCPUs (AMD EPYC).", "r²SCAN single point with band energies (8 atoms, 432 k-points, bands at 148 k-points): 23 s on 4 vCPUs (AMD EPYC).", "r²SCAN single point with density of states (8 atoms, 162 k-points, 1,296-point k-mesh for the density of states): 17 s on 4 vCPUs (AMD EPYC).", "r²SCAN+SOC single point with density of states (8 atoms, 162 k-points, 1,296-point k-mesh for the density of states): 19 s on 16 vCPUs (AMD EPYC).", "Together these used 15 vCPU-minutes."]}}